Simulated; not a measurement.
{"formula": "Na2LiAs2", "space_group": "C2/m", "property": "relaxed structure and formation energy", "method": {"name": "r²SCAN", "program": "dft", "known_error": "On compounds other than oxides and halides in our tests, it missed measured formation enthalpies by 0.06 eV per atom and volumes by 1.6% on average. Its competing phases and elements may have used any of our builds. Put on one zero, their energies agreed within 0.13 meV per atom in nine of ten, but about one magnetic run in fifty ended in another state."}, "notes": ["A learned potential took the relaxation's first steps, and DFT finished it. No distortion of lower symmetry was looked for, except any that an order of spins or orbitals brings, so the crystal may be unstable against one.", "The hull is built from a list of measured and predicted phases of these elements, in the same method. Most of those were relaxed by a learned potential and then loosely by DFT, which in a few left the potential's cell as it was.", "The states at the Fermi level are averaged over about 0.1 eV.", "A label such as Na1 counts that element's sites, in the structure's order.", "The formation energy is relative to bcc Na, bcc Li and black As (not its usual form).", "Our list of phases has no other structure of this formula, so none was compared."], "structure": {"cell": {"a": 11.059, "b": 4.359, "c": 10.249, "beta": 119.36}, "sites": [["Na", "4i", 0.01, 0, 0.1826], ["Na", "4i", 0.1896, 0, 0.6012], ["Li", "4i", 0.2749, 0, 0.1257], ["As", "4i", 0.3749, 0, 0.9398], ["As", "4i", 0.4884, 0, 0.61]], "relaxed_in": "r²SCAN", "before_relaxation": {"source": "a calculated one from the Alexandria database", "space_group": "C2/m", "cell": {"a": 11.122, "b": 4.402, "c": 10.334, "beta": 119.35}, "sites": [["Na", "4i", 0.0083, 0, 0.1804], ["Na", "4i", 0.1921, 0, 0.6012], ["Li", "4i", 0.2743, 0, 0.1266], ["As", "4i", 0.3731, 0, 0.9389], ["As", "4i", 0.4891, 0, 0.6109]]}}, "values": {"formation_energy_eV_per_atom": -0.565, "energy_above_hull_meV_per_atom": 39, "cohesive_energy_eV_per_atom": 2.46, "band_gap_eV": 0.0, "states_at_fermi_level_per_eV_per_atom": 0.33, "unenhanced_sommerfeld_coefficient_mJ_per_K2_per_mol_of_atoms": 0.77, "density_g_per_cm3": 3.13, "volume_Å3_per_atom": 21.53, "magnetic_order": "none", "dimensions_of_bonding": 3, "is_polar": false, "nearest_neighbours_Å": {"As–As": 2.39, "Li–As": 2.62, "Na–As": 3.02}, "neighbours": {"Na1": "6 As (2 at 3.04, 2 at 3.08 and 2 at 3.09 Å)", "Na2": "6 As at 3.02 to 3.26 Å", "Li": "4 As (2 at 2.62, 1 at 2.63 and 1 at 2.69 Å) [LiAs₄ tetrahedron, angles 100 to 116°]", "As1": "1 As at 2.42 Å, 3 Li (2 at 2.62 and 1 at 2.63 Å) and 5 Na (1 at 3.04, 2 at 3.08 and 2 at 3.09 Å)", "As2": "1 As at 2.39 Å, 1 Li at 2.69 Å and 7 Na at 3.02 to 3.26 Å"}, "shortest_distances_of_other_pairs_Å": {"Na–Li": 3.19, "Li–Li": 3.21, "Na–Na": 3.64}, "lowest_mixture_of_other_formulas": [{"formula": "Na5As4", "space_group": "C2/m", "share_of_atoms": 0.6, "formation_energy_eV_per_atom": -0.527, "structure_is_from": "the Materials Project"}, {"formula": "Li3As", "space_group": "P6_3/mmc", "share_of_atoms": 0.267, "formation_energy_eV_per_atom": -0.823, "structure_is_from": "the Materials Project"}, {"formula": "NaAs", "space_group": "P2_1/c", "share_of_atoms": 0.133, "formation_energy_eV_per_atom": -0.516, "structure_is_from": "the Materials Project"}], "energy_above_that_mixture_meV_per_atom": 39}, "notes_on_the_results": {"notes": ["Through its 6 As, Na1 shares faces with 3 Na, edges with 6 Na and 4 Li, and corners with 6 Na (Na–As–Na 135 to 143°) and 6 Li. Through its 6 As, Na2 shares a face with 1 Na, edges with 10 Na and 2 Li, and corners with 10 Na (Na–As–Na 135 to 143°) and 4 Li. Through its 4 As, Li shares edges with 6 Na and 2 Li, and corners with 10 Na and 2 Li (Li–As–Li 113°).", "The relaxed crystal is itself among the listed phases, one from Alexandria.", "No lower state came from starting with parallel or opposed spins."]}, "run_times": {"relaxation_and_ground_state": ["The learned potential PET-MAD, first guess at the structure, which DFT may not use (10 atoms): 12 s on 4 vCPUs (Intel Xeon).", "r²SCAN single point, 2 runs (10 atoms): 15 s (48 k-points, spin-polarised) and 15 s (160 k-points, light settings) on 4 vCPUs (Intel Xeon).", "r²SCAN single point, 8 runs: from 7 s (10 atoms, 160 k-points, spin-polarised, light settings) to 23 s (20 atoms, 80 k-points, spin-polarised, light settings) on 16 vCPUs (Intel Xeon), summing to 96 s.", "r²SCAN relaxation (10 atoms, 200 k-points, 6 steps): 13 s on 16 vCPUs (Intel Xeon).", "r²SCAN single point with band energies (10 atoms, 240 k-points, bands at 315 k-points): 24 s on 16 vCPUs (Intel Xeon).", "Together these used 38 vCPU-minutes."]}}